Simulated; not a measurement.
{"formula": "Rb2PbO3", "space_group": "Pnma", "property": "point defect", "of": {"defect": "interstitial H"}, "method": {"name": "HSE06 supercell at one k-point, with the atoms held where r²SCAN left them after a search in PBEsol, and corrected for its size", "program": "VASP 6.6.1, with our DFT code for the band gap and the permittivities, and pydefect 0.10.1 for the correction"}, "notes": ["Charges from +1 to −1 were calculated, in a supercell of 48 atoms whose images lie 9.6 Å apart. There, at one mean-value k-point, away from Γ, VASP relaxed twelve defect structures with PBEsol, and then, with r²SCAN, the best at each charge that the defect held. A relaxation stops, often at its first step in the second functional, once it is predicted to gain under 4 meV more in the first or 8 meV in the second, and that gain is counted. One that runs out of steps may have up to 50 meV left. The size correction (after Kumagai and Oba) uses a static permittivity of 7.5 to 12.8 by axis.", "VASP then ran HSE06 on three of the defect's structures and on the perfect cell, with the atoms held. Those are the states that were stable in r²SCAN or might become so, and the hybrid hasn't tested any other charge. The valence-band top is the perfect cell's highest level, moved by r²SCAN's step from its k-point to the true top, and the gap of 2.7 eV is HSE06's by our DFT code. These values leave out spin–orbit coupling, which hardly changes the ground state's gap.", "Only its likeliest places were calculated, so a lower one may have been missed. Only the nearest neighbours are listed, so longer bonds may be left out.", "In such a compound of Pb, HSE06's gap may be too wide as well as too narrow, and the levels' depths err with it.", "The remaining notes are on the crystal's structure and ground state.", "The gap in r²SCAN is typically 20 to 30% too narrow, by our tests."], "caution": "Some of these results are doubtful; see the notes after them.", "values": {"host_band_gap_eV": 2.74, "stable_charges": null, "transition_levels": [{"charges": "+1/0", "above_valence_band_eV": null, "below_conduction_band_eV": null}, {"charges": "0/-1", "above_valence_band_eV": null, "below_conduction_band_eV": null}]}, "structure": {"cell": {"a": 6.061, "b": 10.911, "c": 7.392}, "sites": [["Rb", "8d", 0.2346, 0.087, 0.1076], ["Pb", "4c", 0.2657, 0.25, 0.6571], ["O", "4c", 0.3376, 0.25, 0.3885], ["O", "8d", 0.0068, 0.1201, 0.7289]], "relaxed_in": "r²SCAN", "starting_structure": "a measured one from the Crystallography Open Database"}, "ground_state": {"method": "r²SCAN", "program": "our DFT code", "energy_above_hull_meV_per_atom": 0, "magnetic_order": "none"}, "notes_on_the_results": {"notes": ["As the Fermi level rises through the gap, the defect's charge seems to go from +1 to 0, then −1. (+1/0) isn't settled: at a charge of 0, the search for a trapped electron found only one that has at most a quarter of its orbital on any one atom, and whose depth this method can't give. Such a carrier can still be a small polaron that one atom shares with its neighbours. By r²SCAN or r²SCAN+rVV10, with the self-interaction taken out, most that we examined had over two thirds of their orbital on seven atoms. Whatever that state's energy, the charges +1 and −1 cross 2.68 eV above the valence-band top and 0.05 eV below the conduction-band bottom, so the donor level is at least that deep. (0/−1) isn't settled: at a charge of 0, the search for a trapped electron found only one that has at most a quarter of its orbital on any one atom, and whose depth this method can't give. The charge of −1 may not be stable at all, since the state at a charge of 0 may lie lower.", "Counting from the valence-band top, the study from r²SCAN's energies, in the same gap, has (+1/−1) unsettled at 2.57 eV. Not all of that study's levels are settled.", "At a charge of +1, it has 1 O at 0.97 Å. At a charge of −1, it has 1 O at 0.98 Å.", "In r²SCAN the lowest state at a charge of −1 came from the proton's own structure, and lies 2.07 eV below the best from the other starting structures. From +1 to that state the H stays bonded to O, and one Pb–O bond lengthens from 2.18 to 2.47 Å."], "on_the_method": {"known_error": "This sort of defect wasn't checked systematically, but donors' levels deeper than 0.1 eV were 0.3 eV from measured ones on average, and anion vacancies' 0.5 eV."}}, "run_times": {"this_property": ["Our DFT code, r²SCAN single point (24 atoms, 24 k-points): 15 s on 4 vCPUs (Intel Xeon).", "Our DFT code, HSE06 single point with band energies (24 atoms, 24 k-points, bands at 1 k-point): 97 s on 16 vCPUs (AMD EPYC).", "Our DFT code, r²SCAN single point with band energies (24 atoms, 54 k-points, bands at 4 k-points): 31 s on 4 vCPUs (Intel Xeon).", "Our DFT code, r²SCAN DFPT Γ-point phonons, permittivity and Born charges with their ground state (24 atoms, 36 k-points, further k-points of its own for the field's response): 3.9 min on 16 vCPUs (Intel Xeon).", "pydefect, finite-size charge corrections, 22 runs: 2 to 5 s each on 4 vCPUs, summing to 65 s.", "Its runs, timed or not, include those on the perfect crystal, and the semilocal search for the defect's structures."]}}